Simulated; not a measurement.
{"film": "amorphous InGaZnO₄", "defect": "an oxygen vacancy", "method": "Plane-wave PAW DFT in VASP 6.6.1, with the potentials In_d, Ga_d_GW, Zn, O and H, at 450 eV, in a periodic amorphous cell of about 72 metal atoms, made self-consistent at the one k-point (¼, ¼, ¼). Each run begins with a rough one in PBEsol, which in a charged cell gives a BRMIX warning, as it starts from neutral atoms. Every run is a single point at a structure that r²SCAN relaxed in our DFT code, in a cell that a learned potential had quenched. A defect's structure is a minimum from a search about one site. It needn't be the lowest there, nor its charge the stable one. The cell has one defect for about 100 O, and a uniform background cancels any charge. Its O are matched to the perfect film's by the least movement, which also names any vacant site, and a distance from the defect is from the nearest of that site and its H. The O K edge is the absorption of X-rays by one O's 1s electron, in the dipole approximation, as the mean of three polarisations. The cell is made self-consistent, without spin, with a whole 1s electron or half of one taken from that O and from the cell, in the meta-GGA r²SCAN or LAK. With that density held, the empty levels are found at four special k-points. A line's energy is its level, plus the cost in total energy of the whole hole in the same functional, plus one constant for each method, which puts crystalline ZnO's highest peak at 537.6 eV, the median of seven published spectra, which span 1.1 eV. Lines are Gaussians, 1 eV wide at half height, and there are no vibrations or excitations of a second electron. Everything is for 528 to 548 eV. The edge is where the cross-section first reaches 0.25 Mb, the mean energy is weighted by it, and a peak is a maximum that stands out by 3% of the highest. An initial-state shift is the depth of r²SCAN's 1s level with no hole, less the mean in the perfect cell. For that, the levels of the half of the atoms that lie furthest from the defect are aligned with the perfect cell's. The O is the hydroxyl's, or at a vacancy the one within 4 Å whose level the vacancy changes most, up or down. It's compared with the O at the same site of the perfect film. A film's spectrum would be the mean over all its O. The initial-state shifts aren't corrected for the charged defect's periodic images or background. In, Ga and Zn count as bonded to O within 2.65, 2.35 and 2.5 Å, and to H within 2.45, 2.2 and 2.25, and H to O within 1.3.", "film's_making": "The film is modelled by 8 cubic, periodic and stoichiometric cells of 168 atoms, with no surface and no hydrogen of their own. A learned potential cooled each from a melt, at 10 K/ps from 1,900 to 700 K, at no pressure. r²SCAN relaxed the cells to zero pressure, though a cube keeps a shear stress of about 1 GPa, and aged them: it put a vacancy (neutral, and +2) or a proton at each O, or a hydride beside each metal atom, relaxed, undid that and relaxed again, and kept any form that was over 0.04 eV lower with no O–O or metal–metal bond. A wider search can still find lower ones. A sputtered or ALD film isn't made so, and its structure may differ.", "known_errors": "At three sites in r²SCAN with a whole hole, a 3×3×3 mesh in place of the four k-points changed the cross-section by 1% on average, and moved the edge and peaks by at most 0.1 eV, though a faint peak can come or go. No larger cell was tried, and no second code has repeated a spectrum.", "lab_check": "Six measured peaks of crystalline β-Ga₂O₃, In₂O₃ and Mg(OH)₂ were compared with our nearest ones. On the scale that we had fixed beforehand, from the highest peaks of ZnO and MgO, r²SCAN's with a whole hole were 1.0 eV off on average, or 30% of the peaks' spacing, which misses our bar of 15%. That matched different peaks of MgO, so after seeing the spectra we set the scale here on ZnO alone. On it the miss is 0.5 eV (15%) with a whole hole in either functional, which is no fresh test. Half a hole does as well on the oxides, but gives no separate first peak in the hydroxide. The heights weren't checked, and we found no measured spectrum of a film like these or of a defect.", "series": "O K edges: oxygen vacancies in amorphous InGaZnO₄", "cell": {"name": "cell 3, site 72", "atoms_with_no_defect": "In24 Ga24 Zn24 O96", "side_Å": 12.92, "film's_density_g/cm³": 5.84}, "charge": "+2", "metals_about_the_vacant_site_in_the_perfect_film": "In2GaZn", "atoms_within_4_Å_of_the_defect_or_described_below,_by_their_numbers_in_this_cell,_xyz_in_Å": "the vacant site: 0.00 0.00 0.00; O 94: -2.18 0.64 -1.00; Zn 63: 0.91 0.42 -2.31; In 17: 1.74 -0.66 1.72; O 160: -0.61 -2.15 -1.55; Ga 30: -1.92 1.94 0.31; In 15: -2.30 -1.38 -0.62; O 164: -0.46 2.79 -0.35; O 92: 0.92 -2.50 1.22; O 139: -1.63 1.43 2.01; O 80: 2.10 -0.93 -1.88; O 100: 1.83 1.50 1.97; Zn 60: -1.82 -0.43 2.48; O 141: 0.14 -0.33 3.15; O 165: -2.19 -1.91 1.35; Zn 67: 0.90 -3.05 -0.64; O 124: 2.15 1.98 -1.83; O 82: -0.50 1.23 -3.21; O 88: 3.51 -0.98 0.58; Ga 25: 1.19 3.34 -1.08; Ga 45: 0.58 1.50 3.39; Zn 50: 3.66 0.12 -1.26; Ga 35: -2.43 1.14 -2.91", "O": "atom 80", "is": "the most changed O within 4 Å", "neighbours_(and_how_many_O_each_metal_has)": "Zn at 1.85 Å (3 O), Zn at 1.97 Å (5 O), In at 2.09 Å (5 O)", "from_the_defect_Å": 2.97, "in_the_perfect_film": "Zn at 1.90 Å (4 O), Zn at 1.93 Å (5 O), In at 2.05 Å (5 O)", "moved_from_there_Å": 0.17, "initial-state_shift_in_r²SCAN_eV": -0.14, "of_which_the_change_from_the_perfect_film_eV": 0.54, "absorption_in_the_perfect_film": {"cross-section_in_Mb_at_every_0.5_eV_from_528_eV": {"r²SCAN, whole hole": "0.00 0.00 0.00 0.00 0.01 0.04 0.10 0.21 0.40 0.61 0.77 0.83 0.83 0.87 0.85 0.72 0.71 0.80 0.79 0.68 0.58 0.53 0.52 0.52 0.49 0.44 0.40 0.41 0.46 0.49 0.45 0.39 0.36 0.37 0.40 0.42 0.44 0.48 0.47 0.43 0.42", "r²SCAN, half a hole": "0.00 0.00 0.00 0.01 0.03 0.07 0.14 0.26 0.41 0.58 0.69 0.73 0.83 0.96 0.88 0.82 0.89 0.96 0.93 0.87 0.79 0.70 0.65 0.62 0.57 0.50 0.47 0.54 0.60 0.57 0.50 0.45 0.43 0.45 0.46 0.49 0.54 0.54 0.50 0.47 0.47", "LAK, whole hole": "0.00 0.00 0.00 0.00 0.01 0.04 0.10 0.23 0.42 0.65 0.80 0.83 0.81 0.85 0.80 0.68 0.70 0.79 0.75 0.63 0.53 0.49 0.49 0.50 0.48 0.43 0.38 0.39 0.45 0.48 0.43 0.37 0.34 0.36 0.39 0.42 0.45 0.48 0.46 0.43 0.42"}, "peaks_in_eV_(and_Mb)": {"r²SCAN, whole hole": "534.7 (0.88), 536.7 (0.81), 542.4 (0.49), 546.6 (0.48)", "r²SCAN, half a hole": "534.5 (0.96), 536.6 (0.96), 542.0 (0.61), 546.2 (0.55)", "LAK, whole hole": "534.6 (0.85), 536.6 (0.80), 542.4 (0.48), 546.5 (0.48)"}, "edge_eV": {"r²SCAN, whole hole": 531.62, "r²SCAN, half a hole": 531.48, "LAK, whole hole": 531.57}, "mean_energy_eV": {"r²SCAN, whole hole": 538.72, "r²SCAN, half a hole": 538.88, "LAK, whole hole": 538.68}}, "absorption_with_the_defect": {"cross-section_in_Mb_at_every_0.5_eV_from_528_eV": {"r²SCAN, whole hole": "0.00 0.00 0.00 0.00 0.00 0.02 0.07 0.23 0.54 0.87 1.02 1.05 1.00 0.82 0.70 0.59 0.54 0.57 0.59 0.52 0.45 0.45 0.43 0.43 0.45 0.46 0.46 0.49 0.52 0.55 0.58 0.54 0.48 0.47 0.48 0.47 0.48 0.49 0.46 0.42 0.40", "r²SCAN, half a hole": "0.00 0.00 0.00 0.00 0.01 0.05 0.12 0.29 0.52 0.74 0.93 1.09 1.12 1.07 0.90 0.75 0.73 0.75 0.68 0.60 0.59 0.56 0.52 0.50 0.51 0.51 0.51 0.57 0.62 0.65 0.65 0.60 0.58 0.58 0.55 0.55 0.58 0.56 0.52 0.49 0.47", "LAK, whole hole": "0.00 0.00 0.00 0.00 0.01 0.03 0.11 0.33 0.65 0.90 0.99 1.01 0.92 0.75 0.64 0.55 0.51 0.56 0.59 0.50 0.43 0.42 0.40 0.41 0.43 0.45 0.46 0.48 0.51 0.54 0.55 0.51 0.46 0.46 0.47 0.46 0.49 0.49 0.44 0.41 0.39"}, "peaks_in_eV_(and_Mb)": {"r²SCAN, whole hole": "533.5 (1.05), 536.9 (0.59), 543.0 (0.58)", "r²SCAN, half a hole": "533.9 (1.12), 542.7 (0.66), 546.0 (0.58)", "LAK, whole hole": "533.4 (1.01), 536.9 (0.59), 542.8 (0.55), 546.3 (0.50)"}, "edge_eV": {"r²SCAN, whole hole": 531.54, "r²SCAN, half a hole": 531.41, "LAK, whole hole": 531.36}, "mean_energy_eV": {"r²SCAN, whole hole": 538.79, "r²SCAN, half a hole": 538.9, "LAK, whole hole": 538.71}}, "change_from_the_perfect_film_eV": {"edge": {"r²SCAN, whole hole": -0.08, "r²SCAN, half a hole": -0.07, "LAK, whole hole": -0.21}, "mean energy": {"r²SCAN, whole hole": 0.06, "r²SCAN, half a hole": 0.02, "LAK, whole hole": 0.03}}, "run_times": ["r²SCAN ground state, with core levels and field gradients, in VASP, 2 runs (167 to 168 atoms): 440 to 535 s each on 16 vCPUs (AMD EPYC).", "r²SCAN single point with a core hole, and its absorption at that density, in VASP, 2 runs (167 to 168 atoms): 2,263 to 2,328 s each on 16 vCPUs (AMD EPYC, Intel Xeon).", "r²SCAN single point with half a core hole, and its absorption at that density, in VASP, 2 runs (167 to 168 atoms): 1,938 to 1,980 s each on 16 vCPUs (AMD EPYC, Intel Xeon).", "LAK single point with a core hole, and its absorption at that density, in VASP, 2 runs (167 to 168 atoms): 2,003 to 2,246 s each on 16 vCPUs (AMD EPYC, Intel Xeon).", "LAK ground state, with core levels and field gradients, in VASP, 2 runs (167 to 168 atoms): 636 to 1,265 s each on 16 vCPUs (Intel Xeon)."]}